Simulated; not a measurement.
{"formula": "SiSeS", "space_group": "Ima2", "property": "band gap under pressure", "method": {"name": "r²SCAN+rVV10, from cells of slightly less and more volume with the shape and atoms relaxed, at 0 K", "program": "dft", "known_error": "In our tests of r²SCAN on nine mostly stiff crystals without moments, the gap's dE/d ln V was on average 1.0 eV from the measured one and its dE/dP 7 meV per GPa, though a soft crystal's error per GPa can be many times that."}, "notes": ["Its molecules, chains or layers are only weakly bound to one another, so the modulus, and any slope per GPa, is rough.", "The remaining notes are on the crystal's structure and ground state.", "The gap in r²SCAN+rVV10 is typically 20 to 30% too narrow, by our tests."], "caution": "Some of these results are doubtful; see the notes after them.", "structure": {"cell": {"a": 5.67, "b": 9.736, "c": 5.747}, "sites": [["Si", "4a", 0, 0, 0], ["Se", "4b", 0.25, 0.1278, 0.2209], ["S", "4b", 0.25, 0.6118, 0.2947]], "relaxed_in": "r²SCAN+rVV10", "starting_structure": "a calculated one from the Open Quantum Materials Database"}, "values": {"gap_slope_with_pressure_meV_per_GPa": -234, "gap_slope_with_log_volume_eV": 2.64, "least_direct_gap_slope_with_log_volume_eV": 1.44, "hydrostatic_bulk_modulus_GPa": 11.3}, "ground_state": {"method": "r²SCAN+rVV10", "program": "dft", "energy_above_hull_meV_per_atom": 18, "band_gap_eV": 2.54, "magnetic_order": "none"}, "notes_on_the_results": {"notes": ["With 2% less and more volume (steps of 0.02 in ln V), and the shape and atoms relaxed, the pressure changes by +0.25 and −0.21 GPa, which is a bulk modulus of 11.3 GPa. Each 1% of volume changes a by 0.09%, b by 0.44% and c by 0.48%.", "The r²SCAN+rVV10 gap changes by −56 meV when squeezed and by +50 meV when stretched, so dE/d ln V is 2.64 eV and dE/dP is −233.8 meV per GPa.", "The least direct gap changes by −28 meV when squeezed and by +29 meV when stretched, so its dE/d ln V is 1.44 eV and its dE/dP is −127.4 meV per GPa.", "Its elastic constants didn't settle whether the structure is mechanically stable, and these results are for it with its symmetry kept."]}, "run_times": {"this_property": ["r²SCAN+rVV10 relaxation in a fixed cell, 8 runs (6 atoms, 245 k-points): from 7 s (1 step) to 14 s (4 steps) on 16 vCPUs, summing to 90 s.", "r²SCAN+rVV10 single point with band energies, 3 runs (6 atoms, 72 k-points, bands at 59 k-points): 12 s each on 4 vCPUs (AMD EPYC), summing to 36 s.", "Together these used 26 vCPU-minutes."]}}